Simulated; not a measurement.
{"formula": "NaSr3RuO6", "space_group": "R-3c", "property": "effective masses", "method": {"name": "r²SCAN without spin–orbit coupling or phonons, as the bare bands' conductivity masses, averaged over each edge's carriers at 300 K", "program": "The DFT code and BoltzTraP2 26.3.1", "known_error": "We have no test on magnets or on bands as narrow as its electrons' and holes', whose masses depend strongly on the functional, and whose real carriers often hop as small polarons."}, "notes": ["A carrier's mass is the harmonic mean over directions.", "The distance to the next band is the least at one k-point, among the states within 0.1 eV of the edge.", "The moments are held in their order, which a real crystal may have lost at 300 K. Another order, even of nearly the same energy, can halve or double a heavy mass.", "Coordinates of k are in the reciprocal axes of the conventional cell.", "The remaining notes are on the crystal's structure and ground state.", "r²SCAN can choose the wrong magnetic order, or give one to a crystal that really has none."], "caution": "Some of these results are doubtful; see the notes after them.", "values": {"electron_mass_mₑ": 9.3, "electron_masses_by_direction_mₑ": {"in the ab plane": 8.7, "along c": 11}, "electron_density_of_states_mass_mₑ": 14, "effective_density_of_conduction_states_at_300_K_per_cm3": 1.4e+21, "conduction_bottom_at": "zone-boundary point k = (0.5, 0, 0.5)", "distance_to_the_next_conduction_band_of_its_spin_eV": 0.0, "hole_mass_mₑ": 7.0, "hole_masses_by_direction_mₑ": {"in the ab plane": 5.7, "along c": 12}, "hole_density_of_states_mass_mₑ": 16, "effective_density_of_valence_states_at_300_K_per_cm3": 1.6e+21, "valence_top_at": "zone-boundary point k = (0, 1, 0.5)", "distance_to_the_next_valence_band_of_its_spin_eV": 0.0}, "structure": {"cell": {"a": 9.632, "c": 11.511}, "sites": [["Na", "6a", 0, 0, 0.25], ["Sr", "18e", 0.3581, 0, 0.25], ["Ru", "6b", 0, 0, 0], ["O", "36f", 0.0229, 0.1774, 0.4005]], "relaxed_in": "r²SCAN", "starting_structure": "a measured one from the Crystallography Open Database"}, "ground_state": {"method": "r²SCAN", "program": "dft", "energy_above_hull_meV_per_atom": 0, "magnetic_order": "antiferromagnetic"}, "notes_on_the_results": {"notes": ["The valence band comes within 0.02 eV of its top at the zone-boundary point k = (0.5, 0, 0.5) too.", "Two bands of one spin meet at the valence top.", "The gap of these bands, 1.63 eV, is well under HSE06's, 2.93, so their edges may be other states than the real ones, or have other shapes.", "The remaining notes are on the crystal's structure and ground state.", "Without a U, the gap in r²SCAN of a compound with moments on an open d shell can be several times too narrow.", "The ground state leaves out spin–orbit coupling, which is strong on Ru, and can change or remove the moments, and with them the order and any gap."]}, "run_times": {"this_property": ["r²SCAN single point with band energies, 6 runs (22 atoms, 128 k-points, spin-polarised): from 13 s (bands at 1 k-point) to 47 s (bands at 320 k-points) on 16 vCPUs (AMD EPYC), summing to 3.4 min.", "BoltzTraP2, band interpolation and Boltzmann transport (22 atoms, 12 bands, 369 irreducible k-points): 6 s on 4 vCPUs (AMD EPYC).", "Together these used 54 vCPU-minutes."]}}